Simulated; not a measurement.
{"formula": "Eu2O2(SO4)", "space_group": "C2/c", "property": "magnetic order and moments", "units": {"net spin moment": "μB per formula unit", "spin moment of Eu": "μB", "spin moment of O": "μB"}, "notes": ["An atom's calculated moment is the spin within a sphere whose radius is about 0.4 of its shortest bond. That isn't what is measured: in an ionic crystal it leaves out part of the ion's spin, a tenth in one test. So no difference from a measured moment is worked out.", "The measured volume is a single paper's, mostly at room temperature, and other papers' can differ from it by 1 or 2%.", "A hybrid's magnetic order is among a few collinear orders from r²SCAN's search.", "A ground state's net spin moment is of the spins alone.", "A ground state's spin moment of Eu is of the spin within an atomic sphere.", "A ground state's spin moment of O is of the spin within an atomic sphere.", "A ground state's magnetic order is among collinear orders.", "The starting structure is a measured one from the Crystallography Open Database, with 18 atoms in the primitive cell.", "Each ground state has the lowest of a few collinear magnetic orders, which needn't be the real crystal's.", "A method without structure_from relaxed the crystal itself. Its time sums all of its runs on this crystal, with any search of magnetic orders. A method with structure_from starts from that ground state, whose runs its time leaves out, and so does one with relaxed_again_from, which then relaxes the crystal by its own method. Runs on elements and free atoms, which many crystals share, are mostly left out too. Machines differ, so like runs' times can differ severalfold. K-points are counted before symmetry."], "notes_on_several_methods": [{"methods": ["LDA", "AM05", "BLYP", "PBE", "PBEsol", "revPBE", "RPBE", "BEEF-vdW", "optB86b-vdW", "optB88-vdW", "PBE+D3", "rev-vdW-DF2", "revPBE+D3", "rVV10", "vdW-DF-cx", "vdW-DF2", "vdW-DF3-opt2", "LAK", "r²SCAN", "r²SCAN+D3", "r²SCAN+D4", "r²SCAN+rVV10"], "note": "The ground state's runs didn't search the filling of the open d or f shell, so a state of lower energy, perhaps with a gap, may have been missed."}], "calculated": {"the local density approximation": [{"method": "LDA", "program": "our DFT code", "qualified_as": {"magnetic order": "undecided"}, "values": {"magnetic order": "ferromagnetic", "net spin moment": 12.0, "spin moment of Eu": 5.96, "spin moment of O": 0.2}, "volume_above_measured_percent": -4.8, "vCPU_hours": 1.8, "longest_run": "Our DFT code, LDA single point (36 atoms, 240 k-points, spin-polarised): 89 s on 16 vCPUs (Intel Xeon)"}], "GGAs": [{"method": "AM05", "program": "VASP 6.6.1", "qualified_as": {"magnetic order": "undecided"}, "values": {"magnetic order": "ferromagnetic", "net spin moment": 12.0, "spin moment of Eu": 6.02, "spin moment of O": 0.24}, "volume_above_measured_percent": 0.1}, {"method": "BLYP", "program": "our DFT code", "qualified_as": {"magnetic order": "undecided"}, "values": {"magnetic order": "ferromagnetic", "net spin moment": 12.0, "spin moment of Eu": 6.06, "spin moment of O": 0.25}, "volume_above_measured_percent": 7.8, "vCPU_hours": 1.5, "longest_run": "Our DFT code, BLYP single point with band energies (18 atoms, 432 k-points, bands at 282 k-points, spin-polarised): 75 s on 16 vCPUs (Intel Xeon)"}, {"method": "PBE", "program": "our DFT code", "qualified_as": {"magnetic order": "undecided"}, "values": {"magnetic order": "ferromagnetic", "net spin moment": 12.0, "spin moment of Eu": 6.04, "spin moment of O": 0.25}, "volume_above_measured_percent": 4.0, "vCPU_hours": 1.5, "longest_run": "Our DFT code, PBE single point with band energies (18 atoms, 432 k-points, bands at 282 k-points, spin-polarised): 63 s on 16 vCPUs (Intel Xeon)"}, {"method": "PBEsol", "program": "our DFT code", "qualified_as": {"magnetic order": "undecided"}, "values": {"magnetic order": "ferromagnetic", "net spin moment": 12.0, "spin moment of Eu": 5.99, "spin moment of O": 0.22}, "volume_above_measured_percent": -1.1, "vCPU_hours": 1.3, "longest_run": "Our DFT code, PBEsol single point with band energies (18 atoms, 432 k-points, bands at 282 k-points, spin-polarised): 35 s on 16 vCPUs (AMD EPYC)"}, {"method": "revPBE", "program": "our DFT code", "qualified_as": {"magnetic order": "undecided"}, "values": {"magnetic order": "ferromagnetic", "net spin moment": 12.0, "spin moment of Eu": 6.07, "spin moment of O": 0.27}, "volume_above_measured_percent": 7.4, "vCPU_hours": 1.4, "longest_run": "Our DFT code, revPBE single point with band energies (18 atoms, 400 k-points, bands at 282 k-points, spin-polarised): 52 s on 16 vCPUs (AMD EPYC)"}, {"method": "RPBE", "program": "our DFT code", "qualified_as": {"magnetic order": "undecided"}, "values": {"magnetic order": "ferromagnetic", "net spin moment": 12.0, "spin moment of Eu": 6.08, "spin moment of O": 0.27}, "volume_above_measured_percent": 8.7, "vCPU_hours": 2.4, "longest_run": "Our DFT code, RPBE single point (72 atoms, 48 k-points, spin-polarised, light settings): 93 s on 16 vCPUs (Intel Xeon)"}], "GGAs with dispersion forces": [{"method": "BEEF-vdW", "program": "VASP 6.6.1", "qualified_as": {"magnetic order": "undecided"}, "values": {"magnetic order": "ferromagnetic", "net spin moment": 12.0, "spin moment of Eu": 6.16, "spin moment of O": 0.34}, "volume_above_measured_percent": 7.1}, {"method": "optB86b-vdW", "program": "VASP 6.6.1", "qualified_as": {"magnetic order": "undecided"}, "values": {"magnetic order": "ferromagnetic", "net spin moment": 12.0, "spin moment of Eu": 6.04, "spin moment of O": 0.25}, "volume_above_measured_percent": 1.0}, {"method": "optB88-vdW", "program": "VASP 6.6.1", "qualified_as": {"magnetic order": "undecided"}, "values": {"magnetic order": "ferromagnetic", "net spin moment": 12.0, "spin moment of Eu": 6.05, "spin moment of O": 0.25}, "volume_above_measured_percent": 2.1}, {"method": "PBE+D3", "program": "our DFT code", "qualified_as": {"magnetic order": "undecided"}, "values": {"magnetic order": "ferromagnetic", "net spin moment": 12.0, "spin moment of Eu": 6.02, "spin moment of O": 0.24}, "volume_above_measured_percent": 1.4, "vCPU_hours": 1.4, "longest_run": "Our DFT code, PBE+D3 single point with band energies (18 atoms, 432 k-points, bands at 12 k-points, spin-polarised): 41 s on 16 vCPUs (Intel Xeon)"}, {"method": "rev-vdW-DF2", "program": "VASP 6.6.1", "qualified_as": {"magnetic order": "undecided"}, "values": {"magnetic order": "ferromagnetic", "net spin moment": 12.0, "spin moment of Eu": 6.04, "spin moment of O": 0.25}, "volume_above_measured_percent": 1.2}, {"method": "revPBE+D3", "program": "our DFT code", "qualified_as": {"magnetic order": "undecided"}, "values": {"magnetic order": "ferromagnetic", "net spin moment": 12.0, "spin moment of Eu": 6.03, "spin moment of O": 0.24}, "volume_above_measured_percent": 2.0, "vCPU_hours": 1.5, "longest_run": "Our DFT code, revPBE+D3 relaxation (18 atoms, 200 k-points, spin-polarised, 7 steps): 46 s on 16 vCPUs (Intel Xeon)"}, {"method": "rVV10", "program": "VASP 6.6.1", "qualified_as": {"magnetic order": "undecided"}, "values": {"magnetic order": "ferromagnetic", "net spin moment": 12.0, "spin moment of Eu": 6.02, "spin moment of O": 0.22}, "volume_above_measured_percent": 3.3}, {"method": "vdW-DF-cx", "program": "VASP 6.6.1", "qualified_as": {"magnetic order": "undecided"}, "values": {"magnetic order": "ferromagnetic", "net spin moment": 12.0, "spin moment of Eu": 6.03, "spin moment of O": 0.25}, "volume_above_measured_percent": 0.0}, {"method": "vdW-DF2", "program": "VASP 6.6.1", "qualified_as": {"magnetic order": "undecided"}, "values": {"magnetic order": "ferromagnetic", "net spin moment": 12.0, "spin moment of Eu": 6.08, "spin moment of O": 0.25}, "volume_above_measured_percent": 8.9}, {"method": "vdW-DF3-opt2", "program": "VASP 6.6.1", "qualified_as": {"magnetic order": "undecided"}, "values": {"magnetic order": "ferromagnetic", "net spin moment": 12.0, "spin moment of Eu": 6.03, "spin moment of O": 0.25}, "volume_above_measured_percent": 0.5}], "meta-GGAs": [{"method": "LAK", "program": "VASP 6.6.1", "qualified_as": {"magnetic order": "undecided"}, "values": {"magnetic order": "ferromagnetic", "net spin moment": 12.0, "spin moment of Eu": 6.06, "spin moment of O": 0.19}, "volume_above_measured_percent": 3.1}, {"method": "r²SCAN", "program": "our DFT code", "qualified_as": {"magnetic order": "undecided"}, "values": {"magnetic order": "ferromagnetic", "net spin moment": 12.0, "spin moment of Eu": 5.98, "spin moment of O": 0.16}, "volume_above_measured_percent": 0.6, "vCPU_hours": 2.1, "longest_run": "Our DFT code, r²SCAN single point with band energies (18 atoms, 432 k-points, bands at 30 k-points, spin-polarised): 67 s on 16 vCPUs (Intel Xeon)"}, {"method": "r²SCAN", "program": "VASP 6.6.1", "qualified_as": {"magnetic order": "undecided"}, "values": {"magnetic order": "ferromagnetic", "net spin moment": 12.0, "spin moment of Eu": 6.0, "spin moment of O": 0.17}, "volume_above_measured_percent": 0.7}, {"method": "r²SCAN+D3", "program": "our DFT code", "qualified_as": {"magnetic order": "undecided"}, "values": {"magnetic order": "ferromagnetic", "net spin moment": 12.0, "spin moment of Eu": 5.97, "spin moment of O": 0.15}, "volume_above_measured_percent": -0.4, "vCPU_hours": 2.5, "longest_run": "Our DFT code, r²SCAN+D3 single point with band energies (18 atoms, 432 k-points, bands at 30 k-points, spin-polarised): 2.0 min on 16 vCPUs (Intel Xeon)"}, {"method": "r²SCAN+D4", "program": "our DFT code", "qualified_as": {"magnetic order": "undecided"}, "values": {"magnetic order": "ferromagnetic", "net spin moment": 12.0, "spin moment of Eu": 5.97, "spin moment of O": 0.15}, "volume_above_measured_percent": -0.2, "vCPU_hours": 2.4, "longest_run": "Our DFT code, r²SCAN+D4 single point with band energies (18 atoms, 432 k-points, bands at 283 k-points, spin-polarised): 2.3 min on 16 vCPUs (Intel Xeon)"}, {"method": "r²SCAN+rVV10", "program": "our DFT code", "qualified_as": {"magnetic order": "undecided"}, "values": {"magnetic order": "ferromagnetic", "net spin moment": 12.0, "spin moment of Eu": 5.97, "spin moment of O": 0.15}, "volume_above_measured_percent": -0.7, "vCPU_hours": 2.6, "longest_run": "Our DFT code, r²SCAN+rVV10 single point (36 atoms, 216 k-points, spin-polarised): 2.6 min on 16 vCPUs (Intel Xeon)"}], "hybrid functionals": [{"method": "B3LYP", "program": "our DFT code", "qualified_as": {"magnetic order": "undecided"}, "values": {"magnetic order": "ferromagnetic", "net spin moment": 12.0, "spin moment of Eu": 5.89, "spin moment of O": 0.05}, "volume_above_measured_percent": 3.4, "vCPU_hours": 65, "longest_run": "Our DFT code, B3LYP single point (36 atoms, 18 k-points, spin-polarised): 19 min on 32 vCPUs (Intel Xeon)"}, {"method": "HSE06", "program": "our DFT code", "qualified_as": {"magnetic order": "undecided"}, "values": {"magnetic order": "ferromagnetic", "net spin moment": 12.0, "spin moment of Eu": 5.89, "spin moment of O": 0.05}, "volume_above_measured_percent": 0.5, "vCPU_hours": 67, "longest_run": "Our DFT code, HSE06 single point (36 atoms, 18 k-points, spin-polarised): 27 min on 32 vCPUs (Intel Xeon)"}, {"method": "HSE06+D3", "program": "our DFT code", "qualified_as": {"magnetic order": "undecided"}, "values": {"magnetic order": "ferromagnetic", "net spin moment": 12.0, "spin moment of Eu": 5.88, "spin moment of O": 0.05}, "volume_above_measured_percent": -2.2, "vCPU_hours": 49, "longest_run": "Our DFT code, HSE06+D3 single point (36 atoms, 18 k-points, spin-polarised): 13 min on 32 vCPUs (AMD EPYC)"}, {"method": "HSEsol", "program": "our DFT code", "qualified_as": {"magnetic order": "undecided"}, "values": {"magnetic order": "ferromagnetic", "net spin moment": 12.0, "spin moment of Eu": 5.88, "spin moment of O": 0.05}, "volume_above_measured_percent": -2.6, "vCPU_hours": 296, "longest_run": "Our DFT code, HSEsol relaxation (36 atoms, 18 k-points, spin-polarised, 8 steps): 2.0 h on 32 vCPUs (Intel Xeon)"}, {"method": "PBE0", "program": "our DFT code", "qualified_as": {"magnetic order": "undecided"}, "values": {"magnetic order": "ferromagnetic", "net spin moment": 12.0, "spin moment of Eu": 5.88, "spin moment of O": 0.05}, "volume_above_measured_percent": 0.4, "vCPU_hours": 58, "longest_run": "Our DFT code, PBE0 single point (36 atoms, 18 k-points, spin-polarised): 15 min on 32 vCPUs (AMD EPYC)"}, {"method": "r²SCAN0", "program": "our DFT code", "qualified_as": {"magnetic order": "undecided"}, "values": {"magnetic order": "ferromagnetic", "net spin moment": 12.0, "spin moment of Eu": 5.9, "spin moment of O": 0.05}, "volume_above_measured_percent": -1.0, "vCPU_hours": 68, "longest_run": "Our DFT code, r²SCAN0 single point (36 atoms, 18 k-points, spin-polarised): 28 min on 32 vCPUs (Intel Xeon)"}, {"method": "r²SCANh", "program": "our DFT code", "qualified_as": {"magnetic order": "undecided"}, "values": {"magnetic order": "ferromagnetic", "net spin moment": 12.0, "spin moment of Eu": 5.92, "spin moment of O": 0.08}, "volume_above_measured_percent": -0.3, "vCPU_hours": 44, "longest_run": "Our DFT code, PBEsol+U search for the lowest filling of the orbitals (36 atoms, 8 k-points, spin-polarised, light settings): 11 min on 4 vCPUs (Intel Xeon)"}]}, "without_a_value": [{"methods": ["SCAN in VASP"], "why": "Our set-up doesn't run it."}, {"methods": ["revTPSS in VASP"], "why": "Our set-up doesn't run it."}, {"methods": ["MS2 in VASP"], "why": "Our set-up doesn't run it."}, {"methods": ["OFR2 in VASP"], "why": "Our set-up doesn't run it."}]}